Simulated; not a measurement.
{"material": "amorphous SiO₂/largely crystalline HfO₂ with an oxide layer of 75% Y and 25% Ge", "family": "dipole layers between amorphous silica and largely crystalline hafnia", "design": {"dopant": "Y", "codopant": "Ge", "share": 25}, "added_cations_1e14_per_cm2": {"Ge": 1.81, "Y": 5.44}, "method": "Learned potentials made this structure. NEP89 quenched the two films, and PET-MAD relaxed them, and then, with every mass set to 25 u, melted the middle of the stack at 5000 K, held it at 3200 K for 4.5 ps, cooled it to 1400 K in 9 ps and then to 100 K, and relaxed it. r²SCAN at 500 eV (PAW, Γ point, dipole correction) then relaxed it for up to 12 steps, towards 0.12 eV/Å. Atoms tagged 0 stayed where the potentials put them, and those tagged 2 moved as one body. The undoped stacks' and crystalline oxides' values were calculated beforehand in the DFT code, with the same PAW files. A threshold shift is the vacuum step of a blank, which is the same stack with a layer of HfO₂, less this stack's.", "check_against_measurements": "This method missed its check: for six elements, differences between mean shifts were 0.32 V off, where 0.25 was allowed and predicting no change gives 0.44. That supports a large change's direction, and not its size. The other quantities are unchecked. No measured shift was compared for Ge. Measured with Y alone, in other stacks: −0.14 V for 0.1 nm of its oxide, and −0.22 V for 0.7 nm (Zheng et al., IEEE Transactions on Electron Devices, 2022).", "limits": "There is no silicon channel, gate metal or fixed charge, and the layer was put at the interface by hand. The potentials have no explicit long-range electrostatics. PET-MAD's energies favour large dipoles more than r²SCAN's do, so it probably exaggerates differences between layers. The slab's free faces can set its gap. The melt's height is fixed by an assumed volume for each oxide, which the added thickness mostly repeats.", "note": "This is one small glass. Its step scatters from glass to glass by 0.6 to 1.2 V, depending on the layer, so only the mean of many is a prediction. A state's shares are as the DFT code divides it among the atoms, and another division would give other shares.", "zero_of_the_shifts": "The blank only adds HfO₂ to HfO₂, which should shift nothing, yet its vacuum step lies 0.26 ± 0.05 V from that of the stack with no layer, for an unknown cause. So the zero of these shifts is unsure by about that much, and those from the blank were mostly more negative than the measured ones.", "threshold_shift_of_all_cells_V": {"mean": -0.322, "standard_error": 0.075, "cells": 128, "mean_from_the_stack_with_no_layer": -0.057}, "r2SCAN": {"vacuum_step_hafnia_less_silica_eV": -2.372, "slab_gap_eV": 3.891, "highest_filled_state_shares": {"O": 0.95, "Si": 0.02, "Hf": 0.01, "Y": 0.02, "Ge": 0.01}, "lowest_empty_state_shares": {"O": 0.41, "Si": 0.0, "Hf": 0.58, "Y": 0.01, "Ge": 0.0}, "threshold_shift_V": 0.448, "largest_force_left_eV_per_angstrom": 0.085, "dopants": {"Ge": {"effective_coordination_number": 3.9, "oxygen_bond_angstrom": 1.766, "share_of_its_oxygens_on_Si": 0.12, "share_of_its_oxygens_on_Hf": 0.62}, "Y": {"effective_coordination_number": 5.46, "oxygen_bond_angstrom": 2.249, "share_of_its_oxygens_on_Si": 0.31, "share_of_its_oxygens_on_Hf": 0.62}}, "Si_O_Si_bridges": 44, "oxygens_on_one_Si": 8, "O_O_bonds": 0}, "structure_from_the_learned_potentials": {"cell_angstrom": [10.5, 10.5, 29.0], "elements": "O O O O O Si O Si O O O O Si O Si O Si O Si O O O O Si O Si Si Si O Si O O O Si O Si Si O Si Si O O Si O O Si O Si O O O O O O O Si Si O O O O Si O O O O O O Si O O Si O O O O Hf O Hf Hf Hf Hf O O O O O O O Hf O O O O O O Hf O Hf Hf O O O O O O Hf O O O O Hf O Hf O O O Hf O Hf O O O O Hf O O O O O Hf Hf Hf O O Hf Hf O O Hf O Hf Hf Hf O O O Y O O O Y Y O O O Ge O Y O O Y O Ge Y", "tags": "111010001010100110011111111010010001111111010010001100111010000001000010112111222221212221211121221211112122112121212222221122122212111112112112111111111111111111111", "positions_angstrom": [[4.192, 1.518, 10.729], [2.318, 7.662, 9.789], [4.832, 7.318, 10.076], [7.817, 4.798, 7.99], [0.144, 4.265, 12.166], [1.522, 1.25, 6.239], [5.402, 3.393, 7.733], [4.64, 0.647, 6.37], [6.748, 8.142, 11.674], [2.52, 8.545, 5.419], [4.264, 4.407, 9.794], [1.077, 5.396, 6.72], [4.54, 0.411, 9.545], [9.558, 6.74, 7.951], [8.636, 4.002, 6.833], [9.695, 0.841, 9.36], [3.424, 7.393, 10.928], [3.071, 0.876, 6.125], [10.462, 2.067, 8.592], [3.459, 8.476, 12.077], [1.071, 8.846, 13.896], [7.372, 6.719, 9.526], [3.727, 1.399, 13.579], [9.737, 5.614, 11.867], [10.032, 1.671, 11.808], [0.038, 8.485, 12.641], [6.682, 9.784, 11.517], [1.106, 8.886, 6.136], [8.45, 5.715, 12.802], [4.436, 5.568, 5.738], [0.708, 10.421, 5.676], [0.557, 2.997, 9.798], [4.964, 9.688, 5.736], [10.241, 6.297, 6.531], [1.336, 2.779, 5.633], [8.636, 8.42, 14.872], [4.416, 4.859, 11.337], [8.118, 10.391, 11.136], [3.592, 2.147, 12.13], [9.622, 0.354, 10.931], [3.201, 5.898, 11.567], [9.43, 5.398, 10.246], [2.011, 4.146, 6.266], [0.065, 9.601, 11.436], [1.316, 8.785, 7.763], [4.153, 4.334, 8.217], [2.029, 2.458, 11.923], [5.995, 3.208, 6.208], [0.04, 7.7, 5.753], [4.352, 5.691, 7.358], [0.209, 6.96, 12.072], [9.062, 8.52, 13.321], [7.597, 3.036, 6.103], [9.241, 5.176, 5.864], [3.118, 10.137, 9.394], [0.559, 2.887, 11.424], [6.288, 6.963, 10.671], [9.753, 3.099, 7.574], [9.684, 7.677, 15.844], [5.626, 4.54, 5.344], [3.855, 8.33, 7.658], [4.02, 8.399, 6.028], [4.667, 7.1, 5.292], [5.421, 1.825, 5.604], [1.115, 1.322, 7.784], [5.74, 10.073, 10.218], [2.792, 3.655, 7.619], [5.012, 0.698, 7.954], [2.661, 8.774, 8.68], [3.067, 4.83, 5.224], [4.384, 3.576, 12.304], [8.626, 5.834, 8.919], [0.34, 0.288, 18.006], [5.76, 0.423, 20.089], [2.263, 2.074, 23.775], [5.688, 5.625, 16.189], [4.089, 9.374, 19.649], [7.594, 5.76, 18.254], [7.512, 8.472, 23.348], [2.261, 5.885, 22.253], [0.512, 8.473, 23.351], [0.512, 3.221, 23.35], [7.513, 6.998, 21.96], [9.306, 0.421, 20.092], [0.511, 9.723, 21.766], [2.248, 0.873, 16.187], [0.513, 1.75, 21.96], [5.763, 7.327, 23.774], [0.513, 4.473, 21.768], [3.729, 5.302, 15.797], [9.26, 9.766, 23.721], [4.314, 6.111, 14.08], [2.211, 5.616, 20.081], [3.939, 8.069, 18.116], [9.261, 2.074, 23.774], [0.68, 2.801, 18.037], [4.013, 8.471, 23.351], [7.511, 1.749, 21.96], [5.641, 1.616, 18.264], [5.761, 5.885, 22.252], [9.206, 3.091, 19.613], [2.272, 3.025, 19.923], [5.674, 5.557, 20.089], [7.383, 3.039, 17.699], [2.262, 7.325, 23.776], [9.111, 8.456, 19.291], [5.761, 0.636, 22.25], [9.262, 7.325, 23.776], [6.002, 8.43, 19.505], [2.225, 8.328, 19.931], [4.01, 4.471, 21.769], [0.486, 9.434, 19.611], [7.512, 9.722, 21.764], [2.328, 6.939, 18.354], [4.01, 9.721, 21.767], [5.821, 3.08, 19.69], [2.26, 9.766, 23.724], [2.261, 0.636, 22.251], [0.512, 7.0, 21.961], [9.262, 0.637, 22.249], [5.762, 2.076, 23.775], [5.761, 4.517, 23.726], [7.082, 7.969, 14.972], [9.416, 5.564, 20.101], [7.512, 3.221, 23.351], [4.012, 1.749, 21.961], [0.744, 5.353, 17.912], [4.012, 6.998, 21.964], [7.51, 4.472, 21.767], [2.259, 4.516, 23.727], [7.51, 4.37, 19.634], [9.262, 5.886, 22.251], [7.534, 9.654, 19.704], [0.789, 8.229, 17.862], [3.772, 5.401, 18.033], [2.343, 1.526, 18.39], [3.996, 4.157, 19.647], [9.261, 4.515, 23.724], [2.151, 0.347, 20.031], [9.223, 1.617, 18.275], [5.762, 9.767, 23.724], [0.562, 4.233, 19.719], [0.475, 3.922, 16.4], [4.012, 3.221, 23.352], [2.193, 3.98, 15.533], [4.032, 0.279, 18.238], [7.072, 3.702, 14.736], [3.185, 8.003, 14.096], [8.749, 9.973, 15.451], [2.595, 6.881, 16.127], [9.43, 2.408, 16.239], [6.612, 5.79, 14.034], [5.658, 6.678, 18.096], [5.289, 1.34, 16.067], [6.254, 10.411, 12.919], [7.495, 0.453, 18.09], [8.027, 3.611, 16.114], [5.886, 5.609, 11.606], [0.483, 9.565, 16.058], [3.928, 2.776, 18.036], [9.216, 4.955, 16.199], [6.488, 10.249, 14.941], [4.258, 9.635, 15.065], [3.751, 0.821, 15.26], [9.455, 6.723, 17.844]]}, "structure_after_r2SCAN": {"cell_angstrom": [10.5, 10.5, 29.0], "elements": "O O O O O Si O Si O O O O Si O Si O Si O Si O O O O Si O Si Si Si O Si O O O Si O Si Si O Si Si O O Si O O Si O Si O O O O O O O Si Si O O O O Si O O O O O O Si O O Si O O O O Hf O Hf Hf Hf Hf O O O O O O O Hf O O O O O O Hf O Hf Hf O O O O O O Hf O O O O Hf O Hf O O O Hf O Hf O O O O Hf O O O O O Hf Hf Hf O O Hf Hf O O Hf O Hf Hf Hf O O O Y O O O Y Y O O O Ge O Y O O Y O Ge Y", "tags": "111010001010100110011111111010010001111111010010001100111010000001000010112111222221212221211121221211112122112121212222221122122212111112112112111111111111111111111", "positions_angstrom": [[4.241, 1.567, 10.618], [2.323, 7.629, 9.754], [4.856, 7.229, 9.965], [7.817, 4.798, 7.99], [0.174, 4.189, 12.152], [1.522, 1.25, 6.239], [5.402, 3.393, 7.733], [4.64, 0.647, 6.37], [6.685, 8.097, 11.666], [2.52, 8.545, 5.419], [4.232, 4.378, 9.793], [1.077, 5.396, 6.72], [4.552, 0.393, 9.511], [9.558, 6.74, 7.951], [8.636, 4.002, 6.833], [9.648, 0.852, 9.3], [3.472, 7.364, 10.836], [3.071, 0.876, 6.125], [10.462, 2.067, 8.592], [3.595, 8.492, 11.93], [1.181, 8.795, 13.627], [7.433, 6.759, 9.536], [3.797, 1.259, 13.368], [9.832, 5.557, 11.767], [10.052, 1.572, 11.769], [0.138, 8.421, 12.396], [6.705, 9.736, 11.459], [1.106, 8.886, 6.136], [8.57, 5.738, 12.71], [4.436, 5.568, 5.738], [0.708, 10.421, 5.676], [0.57, 2.969, 9.795], [4.964, 9.688, 5.736], [10.241, 6.297, 6.531], [1.336, 2.779, 5.633], [8.746, 8.29, 14.586], [4.421, 4.843, 11.317], [8.159, 10.251, 11.025], [3.622, 2.124, 12.016], [9.639, 0.288, 10.83], [3.223, 5.905, 11.538], [9.452, 5.298, 10.188], [2.011, 4.146, 6.266], [0.149, 9.545, 11.207], [1.316, 8.785, 7.763], [4.153, 4.334, 8.217], [2.046, 2.388, 11.876], [5.995, 3.208, 6.208], [0.04, 7.7, 5.753], [4.352, 5.691, 7.358], [0.332, 6.882, 11.888], [9.142, 8.466, 13.038], [7.597, 3.036, 6.103], [9.241, 5.176, 5.864], [3.119, 10.129, 9.405], [0.57, 2.804, 11.403], [6.292, 6.934, 10.622], [9.753, 3.099, 7.574], [9.85, 7.545, 15.475], [5.626, 4.54, 5.344], [3.855, 8.33, 7.658], [4.02, 8.399, 6.028], [4.667, 7.1, 5.292], [5.421, 1.825, 5.604], [1.115, 1.322, 7.784], [5.732, 10.037, 10.195], [2.792, 3.655, 7.619], [5.012, 0.698, 7.954], [2.661, 8.774, 8.68], [3.067, 4.83, 5.224], [4.366, 3.564, 12.288], [8.626, 5.834, 8.919], [0.435, 0.22, 17.632], [5.888, 0.354, 19.685], [2.367, 1.997, 23.349], [5.787, 5.332, 15.881], [4.196, 9.287, 19.226], [7.699, 5.704, 17.862], [7.617, 8.394, 22.922], [2.365, 5.808, 21.826], [0.616, 8.396, 22.924], [0.617, 3.144, 22.924], [7.617, 6.921, 21.534], [9.379, 0.359, 19.676], [0.616, 9.646, 21.34], [2.349, 0.771, 15.885], [0.617, 1.673, 21.534], [5.868, 7.25, 23.348], [0.617, 4.396, 21.341], [3.816, 5.132, 15.46], [9.364, 9.688, 23.295], [4.446, 6.076, 13.851], [2.31, 5.545, 19.673], [4.041, 7.988, 17.694], [9.365, 1.997, 23.348], [0.76, 2.72, 17.629], [4.117, 8.394, 22.925], [7.615, 1.672, 21.534], [5.752, 1.562, 17.9], [5.866, 5.808, 21.826], [9.309, 3.022, 19.204], [2.364, 2.962, 19.52], [5.771, 5.5, 19.667], [7.506, 2.945, 17.312], [2.366, 7.248, 23.35], [9.218, 8.384, 18.897], [5.865, 0.559, 21.823], [9.366, 7.248, 23.349], [6.109, 8.363, 19.059], [2.344, 8.258, 19.53], [4.114, 4.394, 21.343], [0.595, 9.356, 19.204], [7.616, 9.645, 21.338], [2.428, 6.859, 17.95], [4.114, 9.644, 21.341], [5.931, 3.027, 19.305], [2.364, 9.689, 23.298], [2.366, 0.559, 21.824], [0.617, 6.922, 21.535], [9.366, 0.56, 21.823], [5.866, 1.998, 23.349], [5.866, 4.44, 23.3], [7.205, 7.844, 14.826], [9.526, 5.493, 19.682], [7.616, 3.144, 22.924], [4.116, 1.672, 21.535], [0.844, 5.263, 17.498], [4.116, 6.921, 21.538], [7.614, 4.395, 21.341], [2.363, 4.439, 23.301], [7.618, 4.303, 19.215], [9.366, 5.809, 21.825], [7.64, 9.576, 19.273], [0.893, 8.155, 17.486], [3.871, 5.327, 17.645], [2.437, 1.459, 18.001], [4.099, 4.089, 19.242], [9.366, 4.438, 23.297], [2.242, 0.276, 19.63], [9.325, 1.54, 17.871], [5.867, 9.69, 23.297], [0.661, 4.152, 19.292], [0.557, 3.833, 15.982], [4.116, 3.144, 22.925], [2.298, 3.812, 15.172], [4.138, 0.217, 17.862], [7.185, 3.532, 14.31], [3.3, 7.938, 13.91], [8.884, 9.839, 15.19], [2.656, 6.711, 15.786], [9.536, 2.287, 15.827], [6.712, 5.679, 13.817], [5.77, 6.598, 17.668], [5.402, 1.318, 15.771], [6.373, 10.413, 12.861], [7.58, 0.352, 17.631], [8.127, 3.474, 15.695], [5.924, 5.549, 11.517], [0.569, 9.518, 15.701], [4.03, 2.709, 17.656], [9.275, 4.848, 15.81], [6.645, 10.17, 14.86], [4.401, 9.531, 14.912], [3.881, 0.713, 15.019], [9.564, 6.636, 17.46]]}, "run_times": ["melt and quench of 2 cells with the learned potential PET-MAD, 64 runs (165 atoms): 2,286 to 6,324 s each on 4 vCPUs (AMD EPYC, Intel Xeon).", "r²SCAN relaxation, 128 runs (165 atoms): 93 to 1,275 s each on 16 vCPUs (AMD EPYC, Intel Xeon).", "HSE06 single point, 4 runs (165 atoms): 415 to 929 s each on 16 vCPUs (AMD EPYC, Intel Xeon)."]}